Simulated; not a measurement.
{"material": "amorphous SiO₂/largely crystalline HfO₂ with an oxide layer of 75% Mg and 25% Sc", "family": "dipole layers between amorphous silica and largely crystalline hafnia", "design": {"dopant": "Mg", "codopant": "Sc", "share": 25}, "added_cations_1e14_per_cm2": {"Mg": 5.44, "Sc": 1.81}, "method": "Learned potentials made this structure. NEP89 quenched the two films, and PET-MAD relaxed them, and then, with every mass set to 25 u, melted the middle of the stack at 5000 K, held it at 3200 K for 4.5 ps, cooled it to 1400 K in 9 ps and then to 100 K, and relaxed it. r²SCAN at 500 eV (PAW, Γ point, dipole correction) then relaxed it for up to 12 steps, towards 0.12 eV/Å. Atoms tagged 0 stayed where the potentials put them, and those tagged 2 moved as one body. The undoped stacks' and crystalline oxides' values were calculated beforehand in the DFT code, with the same PAW files. A threshold shift is the vacuum step of a blank, which is the same stack with a layer of HfO₂, less this stack's.", "check_against_measurements": "This method missed its check: for six elements, differences between mean shifts were 0.32 V off, where 0.25 was allowed and predicting no change gives 0.44. That supports a large change's direction, and not its size. The other quantities are unchecked. Measured with Sc alone, in other stacks: −0.05 V for a whole film of its oxide, with fixed charge taken out (Adachi et al., ECS Transactions 11(4), 157, 2007).", "limits": "There is no silicon channel, gate metal or fixed charge, and the layer was put at the interface by hand. The potentials have no explicit long-range electrostatics. PET-MAD's energies favour large dipoles more than r²SCAN's do, so it probably exaggerates differences between layers. The slab's free faces can set its gap. The melt's height is fixed by an assumed volume for each oxide, which the added thickness mostly repeats.", "note": "This is one small glass. Its step scatters from glass to glass by 0.6 to 1.2 V, depending on the layer, so only the mean of many is a prediction. A state's shares are as the DFT code divides it among the atoms, and another division would give other shares.", "zero_of_the_shifts": "The blank only adds HfO₂ to HfO₂, which should shift nothing, yet its vacuum step lies 0.26 ± 0.05 V from that of the stack with no layer, for an unknown cause. So the zero of these shifts is unsure by about that much, and those from the blank were mostly more negative than the measured ones.", "threshold_shift_of_all_cells_V": {"mean": -0.385, "standard_error": 0.079, "cells": 128, "mean_from_the_stack_with_no_layer": -0.121}, "r2SCAN": {"vacuum_step_hafnia_less_silica_eV": -2.068, "slab_gap_eV": 3.516, "highest_filled_state_shares": {"O": 0.95, "Si": 0.03, "Hf": 0.0, "Mg": 0.02, "Sc": 0.0}, "lowest_empty_state_shares": {"O": 0.39, "Si": 0.0, "Hf": 0.61, "Mg": 0.0, "Sc": 0.0}, "threshold_shift_V": 0.699, "largest_force_left_eV_per_angstrom": 0.079, "dopants": {"Mg": {"effective_coordination_number": 3.77, "oxygen_bond_angstrom": 1.98, "share_of_its_oxygens_on_Si": 0.67, "share_of_its_oxygens_on_Hf": 0.43}, "Sc": {"effective_coordination_number": 5.17, "oxygen_bond_angstrom": 2.08, "share_of_its_oxygens_on_Si": 0.44, "share_of_its_oxygens_on_Hf": 0.89}}, "Si_O_Si_bridges": 39, "oxygens_on_one_Si": 18, "O_O_bonds": 0}, "structure_from_the_learned_potentials": {"cell_angstrom": [10.5, 10.5, 28.0], "elements": "O O Si O O O O Si Si O O Si O O O Si O O Si Si Si O O Si O O O Si O O Si Si O O O O O Si Si O O O Si Si O O Si O O Si O O O O O O O O O Si O Si Si O O O O Si Si O O Si Hf O O O Hf Hf O O O Hf O Hf O Hf Hf O O Hf Hf O O O O Hf O O O O Hf Hf O Hf Hf O O O O O O O O O Hf Hf Hf Hf O O O O O Hf O O Hf O O O O Hf O O O Hf Hf O O O Hf O O O Mg Mg Mg O O O O O O O Mg Mg O O Mg Sc Sc", "tags": "10001011101011000110110111110011001110110101000100010101111001010000100011221212111121222222212221121212211211221112122212211111111212221122122111111111111111111", "positions_angstrom": [[9.738, 3.798, 10.262], [0.514, 7.755, 7.988], [7.578, 5.099, 6.026], [5.448, 2.96, 7.38], [9.594, 10.287, 13.916], [6.96, 9.418, 5.809], [8.118, 8.353, 12.577], [0.072, 4.877, 11.031], [2.921, 0.298, 9.588], [1.35, 4.02, 5.442], [0.031, 8.445, 12.051], [0.034, 3.964, 6.426], [1.588, 0.963, 10.282], [5.559, 8.015, 11.69], [3.249, 5.728, 5.672], [6.077, 6.374, 8.28], [7.47, 6.648, 5.452], [10.189, 6.287, 9.999], [1.844, 1.317, 11.864], [3.808, 7.034, 6.436], [4.404, 2.67, 12.723], [8.455, 2.217, 12.635], [5.039, 7.69, 5.607], [7.126, 1.594, 12.022], [4.352, 2.037, 14.275], [8.237, 9.231, 9.71], [7.681, 1.271, 10.454], [5.446, 6.459, 11.303], [6.71, 7.757, 7.713], [0.316, 5.029, 7.618], [7.94, 0.183, 9.218], [3.13, 9.372, 12.408], [4.504, 6.445, 7.81], [2.979, 3.756, 7.513], [6.623, 0.264, 12.743], [3.524, 9.829, 10.843], [1.707, 4.555, 10.919], [4.164, 3.02, 8.337], [8.39, 7.398, 15.27], [4.302, 9.651, 13.572], [4.05, 3.232, 5.189], [2.156, 6.08, 9.017], [5.555, 2.891, 5.774], [9.541, 8.88, 13.245], [9.461, 0.794, 8.62], [3.743, 1.508, 8.746], [9.966, 0.881, 7.09], [5.858, 2.622, 12.029], [0.534, 10.145, 6.778], [2.902, 4.169, 5.922], [2.411, 9.718, 8.517], [10.331, 5.445, 12.483], [6.595, 4.036, 5.262], [6.255, 6.218, 9.888], [0.008, 2.388, 6.814], [5.443, 2.123, 18.385], [7.391, 8.708, 15.167], [3.345, 1.921, 11.774], [2.628, 7.89, 12.921], [0.559, 6.25, 8.628], [9.084, 4.483, 5.86], [6.027, 5.815, 14.211], [1.488, 8.949, 7.432], [4.084, 4.013, 9.638], [8.576, 0.774, 6.28], [6.12, 1.372, 5.599], [6.996, 5.216, 7.561], [7.029, 0.372, 6.535], [2.969, 5.156, 10.102], [2.605, 8.134, 6.546], [6.599, 0.377, 8.159], [6.583, 7.89, 6.088], [2.007, 5.698, 17.31], [2.982, 5.606, 19.126], [6.516, 5.608, 22.803], [1.598, 0.36, 20.997], [4.389, 3.795, 18.781], [2.708, 9.107, 21.279], [8.192, 2.079, 19.213], [9.374, 3.858, 20.798], [0.533, 0.379, 17.123], [6.297, 8.924, 13.27], [0.188, 9.206, 18.951], [9.353, 3.774, 18.655], [4.074, 2.11, 22.767], [4.368, 0.37, 18.643], [0.122, 0.357, 22.384], [4.128, 0.361, 20.803], [9.323, 2.11, 22.758], [2.711, 2.11, 21.288], [7.958, 5.607, 21.275], [9.321, 5.613, 22.754], [6.518, 9.103, 22.803], [3.264, 3.89, 17.112], [1.265, 2.108, 22.811], [5.373, 0.354, 22.388], [4.125, 3.857, 20.804], [8.169, 9.011, 19.02], [0.775, 7.264, 17.547], [6.844, 3.855, 20.996], [4.66, 7.269, 18.654], [5.372, 7.355, 22.381], [1.844, 2.542, 15.431], [5.372, 3.856, 22.389], [7.96, 2.107, 21.281], [8.567, 5.689, 19.087], [5.582, 5.362, 18.7], [1.595, 3.858, 20.998], [3.398, 7.305, 17.103], [2.959, 9.212, 19.073], [9.372, 7.357, 20.792], [6.844, 0.356, 20.994], [0.581, 4.297, 17.624], [5.279, 4.745, 15.156], [9.543, 0.399, 18.624], [0.12, 3.858, 22.386], [6.864, 9.218, 17.223], [2.708, 5.61, 21.281], [1.264, 5.61, 22.805], [9.376, 0.362, 20.796], [8.665, 7.298, 16.867], [4.122, 7.355, 20.797], [6.517, 2.104, 22.807], [1.634, 2.194, 17.422], [8.111, 0.382, 17.187], [3.0, 0.613, 17.183], [1.713, 9.221, 17.478], [7.986, 3.808, 17.222], [3.719, 4.102, 13.029], [2.933, 2.162, 19.167], [5.351, 10.406, 16.56], [0.12, 7.357, 22.378], [6.142, 7.332, 17.303], [1.591, 7.358, 20.986], [4.075, 9.106, 22.753], [7.958, 9.106, 21.273], [3.344, 3.883, 14.96], [5.517, 9.215, 18.859], [6.842, 7.357, 20.986], [1.266, 9.104, 22.803], [9.556, 7.527, 18.696], [9.324, 9.108, 22.749], [4.073, 5.61, 22.759], [0.126, 2.136, 18.792], [0.892, 6.925, 12.961], [9.889, 1.599, 13.753], [7.157, 2.068, 17.499], [6.099, 5.614, 12.577], [2.475, 9.196, 15.56], [3.894, 6.121, 11.017], [7.546, 6.053, 14.866], [9.778, 7.675, 14.447], [0.566, 2.112, 12.338], [2.369, 5.721, 15.224], [9.091, 7.91, 10.76], [7.144, 5.608, 17.398], [5.281, 7.274, 14.366], [2.003, 10.496, 12.818], [9.609, 2.087, 10.89], [3.784, 0.31, 15.269], [3.369, 7.555, 14.9]]}, "structure_after_r2SCAN": {"cell_angstrom": [10.5, 10.5, 28.0], "elements": "O O Si O O O O Si Si O O Si O O O Si O O Si Si Si O O Si O O O Si O O Si Si O O O O O Si Si O O O Si Si O O Si O O Si O O O O O O O O O Si O Si Si O O O O Si Si O O Si Hf O O O Hf Hf O O O Hf O Hf O Hf Hf O O Hf Hf O O O O Hf O O O O Hf Hf O Hf Hf O O O O O O O O O Hf Hf Hf Hf O O O O O Hf O O Hf O O O O Hf O O O Hf Hf O O O Hf O O O Mg Mg Mg O O O O O O O Mg Mg O O Mg Sc Sc", "tags": "10001011101011000110110111110011001110110101000100010101111001010000100011221212111121222222212221121212211211221112122212211111111212221122122111111111111111111", "positions_angstrom": [[9.712, 3.9, 10.277], [0.514, 7.755, 7.988], [7.578, 5.099, 6.026], [5.448, 2.96, 7.38], [9.659, 10.516, 13.651], [6.96, 9.418, 5.809], [8.155, 8.529, 12.444], [0.098, 4.937, 11.045], [2.893, 0.34, 9.545], [1.35, 4.02, 5.442], [0.089, 8.55, 11.908], [0.034, 3.964, 6.426], [1.561, 1.024, 10.223], [5.567, 8.153, 11.537], [3.249, 5.728, 5.672], [6.077, 6.374, 8.28], [7.47, 6.648, 5.452], [10.22, 6.333, 10.01], [1.833, 1.497, 11.769], [3.808, 7.034, 6.436], [4.394, 2.923, 12.534], [8.403, 2.417, 12.573], [5.039, 7.69, 5.607], [7.1, 1.79, 11.92], [4.324, 2.35, 14.098], [8.202, 9.276, 9.71], [7.695, 1.362, 10.399], [5.446, 6.581, 11.217], [6.71, 7.757, 7.713], [0.316, 5.029, 7.618], [7.934, 0.224, 9.204], [3.114, 9.553, 12.338], [4.504, 6.445, 7.81], [2.979, 3.756, 7.513], [6.546, 0.483, 12.647], [3.547, 9.963, 10.805], [1.721, 4.598, 10.862], [4.164, 3.02, 8.337], [8.4, 7.707, 15.099], [4.301, 9.795, 13.493], [4.05, 3.232, 5.189], [2.165, 6.106, 8.962], [5.555, 2.891, 5.774], [9.595, 9.082, 13.053], [9.461, 0.794, 8.62], [3.743, 1.508, 8.746], [9.966, 0.881, 7.09], [5.84, 2.823, 11.834], [0.534, 10.145, 6.778], [2.902, 4.169, 5.922], [2.411, 9.718, 8.517], [10.415, 5.526, 12.501], [6.595, 4.036, 5.262], [6.292, 6.228, 9.868], [0.008, 2.388, 6.814], [5.445, 2.558, 18.1], [7.416, 9.019, 14.964], [3.312, 2.134, 11.648], [2.612, 8.082, 12.815], [0.559, 6.25, 8.628], [9.084, 4.483, 5.86], [6.05, 6.055, 14.107], [1.488, 8.949, 7.432], [4.098, 4.046, 9.62], [8.576, 0.774, 6.28], [6.12, 1.372, 5.599], [6.996, 5.216, 7.561], [7.029, 0.372, 6.535], [2.986, 5.209, 10.053], [2.605, 8.134, 6.546], [6.599, 0.377, 8.159], [6.583, 7.89, 6.088], [2.018, 6.121, 17.063], [2.999, 6.026, 18.878], [6.559, 6.06, 22.547], [1.64, 0.812, 20.741], [4.395, 4.23, 18.517], [2.751, 9.559, 21.023], [8.205, 2.527, 18.951], [9.417, 4.311, 20.542], [0.498, 0.833, 16.855], [6.321, 9.111, 13.069], [0.193, 9.674, 18.714], [9.379, 4.223, 18.404], [4.117, 2.562, 22.511], [4.382, 0.801, 18.373], [0.165, 0.809, 22.128], [4.17, 0.813, 20.547], [9.366, 2.562, 22.502], [2.754, 2.562, 21.032], [8.001, 6.06, 21.019], [9.364, 6.065, 22.498], [6.561, 9.555, 22.548], [3.238, 4.29, 16.862], [1.308, 2.56, 22.555], [5.416, 0.806, 22.132], [4.168, 4.309, 20.548], [8.197, 9.463, 18.759], [0.818, 7.696, 17.363], [6.887, 4.308, 20.74], [4.687, 7.701, 18.416], [5.414, 7.807, 22.125], [1.78, 2.952, 15.187], [5.415, 4.308, 22.133], [8.003, 2.559, 21.025], [8.583, 6.126, 18.869], [5.601, 5.783, 18.467], [1.638, 4.31, 20.742], [3.459, 7.658, 16.854], [2.989, 9.637, 18.812], [9.415, 7.809, 20.536], [6.887, 0.808, 20.738], [0.591, 4.735, 17.382], [5.257, 5.01, 15.034], [9.531, 0.85, 18.358], [0.162, 4.31, 22.131], [6.87, 9.652, 16.987], [2.751, 6.062, 21.025], [1.307, 6.062, 22.549], [9.419, 0.814, 20.54], [8.694, 7.654, 16.684], [4.165, 7.807, 20.541], [6.56, 2.556, 22.551], [1.634, 2.642, 17.186], [8.09, 0.834, 16.915], [2.972, 1.034, 16.936], [1.688, 9.688, 17.253], [8.033, 4.253, 16.966], [3.748, 4.378, 12.801], [2.955, 2.6, 18.916], [5.301, 10.762, 16.326], [0.162, 7.809, 22.123], [6.177, 7.761, 17.098], [1.634, 7.81, 20.731], [4.118, 9.558, 22.498], [8.001, 9.559, 21.017], [3.292, 4.251, 14.713], [5.548, 9.663, 18.632], [6.885, 7.809, 20.73], [1.309, 9.557, 22.548], [9.591, 7.969, 18.466], [9.366, 9.56, 22.493], [4.116, 6.062, 22.503], [0.139, 2.574, 18.555], [0.91, 7.057, 12.975], [9.881, 1.864, 13.681], [7.168, 2.541, 17.23], [6.134, 5.789, 12.498], [2.428, 9.545, 15.371], [3.901, 6.239, 10.91], [7.558, 6.338, 14.766], [9.809, 7.924, 14.304], [0.55, 2.284, 12.229], [2.34, 6.105, 14.969], [9.146, 7.96, 10.658], [7.181, 6.04, 17.199], [5.328, 7.52, 14.221], [2.053, 10.725, 12.779], [9.59, 2.162, 10.812], [3.733, 0.637, 15.039], [3.428, 7.926, 14.738]]}, "run_times": ["melt and quench of 2 cells with the learned potential PET-MAD, 64 runs (161 atoms): 1,972 to 5,791 s each on 4 vCPUs (AMD EPYC, Intel Xeon).", "r²SCAN relaxation, 128 runs (161 atoms): 85 to 767 s each on 16 vCPUs (AMD EPYC, Intel Xeon).", "HSE06 single point, 4 runs (161 atoms): 411 to 1,130 s each on 16 vCPUs (AMD EPYC, Intel Xeon)."]}